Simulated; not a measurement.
{"formula": "Gd2O3", "space_group": "Ia-3", "property": "relaxed structure and ground state", "method": {"name": "revPBE", "program": "dft", "in_general": "The crystal is relaxed with density functional theory in a plane-wave PAW code, using revPBE, a GGA functional, with spin. DFT starts from a learned potential's guess (PET-MAD or PET-OMat) where that lies near the starting structure, and from the starting structure too where the guess goes far. A few collinear magnetic orders are tried wherever a moment survives, and the relaxation keeps the starting symmetry unless such an order lowers it. All this is at 0 K, for perfectly ordered crystals, without zero-point energy, spin–orbit coupling, a Hubbard U or long-range dispersion forces."}, "values": {"volume_Å3_per_atom": 16.29, "density_g_per_cm3": 7.39, "formation_energy_eV_per_atom": -3.315, "band_gap_eV": 3.18, "least_direct_gap_eV": 3.23, "magnetic_order": "ferrimagnetic", "net_spin_moment_μB_per_formula_unit": 0.0, "largest_atomic_spin_moment_μB": 6.8}, "structure": {"cell": {"a": 10.923}, "sites": [["Gd", "8a", 0, 0, 0], ["Gd", "24d", 0.2816, 0, 0.25], ["O", "48e", 0.0992, 0.1407, 0.6294]], "relaxed_in": "revPBE", "starting_structure": "a measured one from the Crystallography Open Database", "before_relaxation": {"space_group": "Ia-3", "cell": {"a": 10.811}, "sites": [["Gd", "8a", 0, 0, 0], ["Gd", "24d", 0.2793, 0, 0.25], ["O", "48e", 0.0986, 0.139, 0.624]]}}, "measured": ["Measured at 293 K: a = 10.811 Å (Delacotte et al., Chemistry of Materials, 2022; COD 4004084). The relaxed volume is 3.1% larger. In the measured cell, the relaxed fractional coordinates put every atom within 0.07 Å of its measured place."], "notes_on_the_results": {"notes": ["Relaxed Gd₂O₃: space group Ia-3, 40 atoms in the primitive cell, 16.29 Å³ per atom, 7.39 g/cm³", "Neighbours: Gd1 has 6 O at 2.35 Å [GdO₆ octahedron, angles 79 to 101°]. Gd2 has 6 O (2 at 2.32, 2 at 2.33 and 2 at 2.41 Å). O has 4 Gd at 2.32 to 2.41 Å. The shortest Gd–Gd distance is 3.63 Å.", "Formation energy: −3.315 eV per atom, from ferromagnetic hcp Gd (space group P6_3/mmc) and O₂ molecules.", "Magnetism: undecided, since the lowest states are too close to rank with confidence. One has a net moment of 3.5 μB per formula unit, and the results here are for another, which is ferrimagnetic, with no net moment. Its opposed Gd moments are equal, as in an antiferromagnet, and it counts as ferrimagnetic only because no symmetry relates their sites. Spins are opposed in 2/3 of the Gd1–Gd2 pairs at 3.63 Å and in 2/3 of the Gd2–Gd2 pairs at 3.64 Å. The moments within atomic spheres, whose radii are about 0.4 of each atom's shortest bond and so grow with it, are Gd1 6.80; Gd2 6.80 and −6.80 μB.", "This is the lowest state found from 54 collinear starts. On the structure relaxed from parallel spins, rougher runs with fewer k-points give the states these energies in meV per Gd, by the share of pairs that are opposed: this order (2/3 of Gd1–Gd2 at 3.63 Å, 2/3 at 4.11 Å and none of Gd1–Gd1 at 5.46 Å), −7.9; half of Gd1–Gd2 at 3.63 Å, half at 4.11 Å and 2/3 of Gd1–Gd1 at 5.46 Å, −7.6; half of Gd1–Gd2 at 3.63 Å, half at 4.11 Å and none of Gd1–Gd1 at 5.46 Å, −7.6; all of Gd1–Gd2 at 3.63 Å, all at 4.11 Å and none of Gd1–Gd1 at 5.46 Å, −5.7; parallel, 0. With the full k-points, and relaxed only where that promised a gain, this state lies 7.9 meV per Gd below parallel spins. Relaxing this order promised next to no gain, so its structure is the one to which the parallel start relaxed. The list leaves out further states, from −7.5 up.", "Band gap (revPBE): 3.18 eV, indirect, from H to Γ. Both edges belong to the spin of the positive moments. The least direct gap within one spin is 3.23 eV, at Γ."]}, "run_times": {"this_calculation": ["The learned potential PET-OMat, first guess at the structure, which DFT may not use (40 atoms): 10 s on 4 vCPUs (AMD EPYC).", "revPBE single point, 5 runs (40 atoms, spin-polarised): from 17 s to 76 s (both of those: 3×3×3 k-mesh, light settings) on 4 vCPUs, summing to 2.5 min.", "revPBE single point, 54 runs (spin-polarised): from 7 s to 1.9 min (both of those: 40 atoms, 3×3×3 k-mesh, light settings) on 16 vCPUs, summing to 22 min.", "revPBE relaxation (40 atoms, 3×3×3 k-mesh, spin-polarised, 5 steps): 16 s on 16 vCPUs (AMD EPYC).", "revPBE single point with band energies, 2 runs (40 atoms, 4×4×4 k-mesh, spin-polarised): 31 s (bands at 22 k-points) and 1.8 min (bands at 65 k-points) on 16 vCPUs (AMD EPYC).", "Together these used 6.8 vCPU-hours."]}}